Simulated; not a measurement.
{"material": "amorphous Al₀.₉Si₀.₁O₁.₁₃N₀.₂₈ on GaN", "family": "amorphous insulators on GaN and silicon carbide", "design": {"channel": "GaN", "host": "Al", "guest": "Si", "share": 0.1, "nitrogen": 0.2}, "what": "one cell of amorphous Al₀.₉Si₀.₁O₁.₁₃N₀.₂₈", "formula": "Al47N15O58Si5", "method": "Quenched from the melt with the learned potential PET-MAD, which also gave the vibrations, and relaxed with its cell in r²SCAN (our DFT code). The gap with vibrations is from one snapshot, so its difference from the gap at rest is noisy. A gap is at Γ. It passes over one filled level for every 20 anions, and up to as many empty ones that are spread over fewer than ten atoms. The optical permittivity is from r²SCAN in VASP.", "check_against_measurements": {"summary": "Barriers for holes were compared with 18 photoemission values from three groups, mostly of simple oxides on GaN. A change of insulator within one group's values was 0.63 eV off, against 1.03 eV for predicting no change, but among the metal oxides alone it was hardly better than predicting no change. Barriers for electrons failed the same check (1.6 eV off, no better than no change), and oxynitrides, the interface's own dipole and the other properties are unchecked.", "properties": {"barrier for holes": {"bar": "missed, with an error in a change of 0.63 eV, where 0.5 was allowed and predicting no change gives 1.03", "least_change_taken_as_resolved": "0.65 eV"}}, "failed": {"barrier for electrons": "an error in a change of 1.63 eV, against a bar of 0.50 and 1.60 for predicting no change"}}, "known_limit": "Against 12 measured cases on GaN and SiC, ten of this method's conduction edges were within about 0.8 eV, as often high as low. MgO's was about 3 eV too low, and that of an oxide of Al and Ti 1.5 eV too high. So a change in the barrier for electrons between insulators was no better than predicting none.", "caveats": ["By our own rule, a cell is partly crystallised if its cations' strongest Bragg peak is over half a perfect crystal's. Glassy ones have 0.15 to 0.4 of it, and some lie between.", "The hybrid's gaps of these glasses can miss those of real films by about 2 eV either way. Silica's is 9.9 eV against a measured 8.9 (Afanas'ev and Stesmans, 2000), and MgO's barriers on GaN are 2.3 eV for holes and 0.1 for electrons, against a measured 1.2 and 2.8 (Supardan and colleagues, 2019)."], "quench_ps": 13.8, "partly_crystallised": false, "gap_ev": {"r2scan": 3.86, "hse06": 4.814, "dielectric_dependent_pbe0": 6.391, "dielectric_dependent_pbe0_with_vibrations": 6.02}, "cations": {"Al": {"anions_around": 4.277, "median_bond_angstrom": 1.824}, "Si": {"anions_around": 4.2, "median_bond_angstrom": 1.686}}, "largest_force_left_ev_angstrom": 0.057, "structure_from_learned_potential": {"lattice_angstrom": [[11.398, 0.0, 0.0], [0.0, 11.398, 0.0], [0.0, 0.0, 11.398]], "sites_fractional": [["Al", 0.3408, 0.7962, 0.3155], ["O", 0.6446, 0.83, 0.7615], ["O", 0.5063, 0.6393, 0.7804], ["O", 0.8318, 0.7042, 0.6421], ["Al", 0.5589, 0.8343, 0.1049], ["N", 0.0238, 0.0161, 0.3641], ["O", 0.9381, 0.5719, 0.4602], ["Al", 0.425, 0.1243, 0.9087], ["Si", 0.6783, 0.1975, 0.8759], ["Al", 0.7478, 0.8081, 0.2639], ["Al", 0.4671, 0.4131, 0.0797], ["O", 0.774, 0.1062, 0.9499], ["O", 0.2774, 0.6453, 0.8607], ["Al", 0.303, 0.1416, 0.7052], ["N", 0.149, 0.2242, 0.9685], ["Al", 0.3795, 0.8999, 0.5724], ["O", 0.1408, 0.1875, 0.4437], ["N", 0.2088, 0.6657, 0.1217], ["O", 0.2055, 0.0467, 0.7869], ["O", 0.8554, 0.9296, 0.7899], ["N", 0.9375, 0.5945, 0.167], ["Al", 0.3223, 0.5365, 0.4547], ["O", 0.1818, 0.5976, 0.4769], ["Al", 0.8974, 0.0831, 0.2813], ["O", 0.5575, 0.1919, 0.5866], ["Al", 0.3804, 0.0176, 0.1655], ["O", 0.7044, 0.2805, 0.7557], ["O", 0.551, 0.2, 0.9381], ["Al", 0.8523, 0.3133, 0.7219], ["O", 0.4125, 0.3931, 0.2145], ["Al", 0.0973, 0.2696, 0.1184], ["Al", 0.8087, 0.3099, 0.426], ["O", 0.074, 0.3787, 0.5516], ["Al", 0.5535, 0.6743, 0.3895], ["Al", 0.1696, 0.7452, 0.5101], ["O", 0.3992, 0.906, 0.4167], ["Al", 0.194, 0.5238, 0.0531], ["Al", 0.8188, 0.2155, 0.0558], ["O", 0.3873, 0.5611, 0.5935], ["O", 0.7716, 0.1656, 0.1949], ["Al", 0.6075, 0.9158, 0.437], ["Al", 0.0597, 0.5293, 0.5441], ["Al", 0.0516, 0.8652, 0.3653], ["O", 0.5456, 0.9949, 0.1557], ["O", 0.1508, 0.3797, 0.8166], ["Al", 0.0576, 0.7062, 0.1502], ["O", 0.1986, 0.8097, 0.3736], ["Al", 0.6451, 0.3297, 0.5958], ["O", 0.3417, 0.2403, 0.8354], ["Al", 0.5504, 0.1893, 0.4261], ["O", 0.8875, 0.1777, 0.4202], ["O", 0.7217, 0.7578, 0.118], ["N", 0.4551, 0.7314, 0.9948], ["O", 0.815, 0.7003, 0.3473], ["Si", 0.0561, 0.8601, 0.929], ["O", 0.8059, 0.5437, 0.9917], ["Al", 0.7197, 0.9501, 0.8569], ["O", 0.6226, 0.8847, 0.9617], ["Al", 0.3287, 0.0528, 0.4094], ["O", 0.581, 0.6839, 0.5618], ["O", 0.625, 0.4072, 0.1419], ["O", 0.9357, 0.4103, 0.8036], ["Al", 0.8427, 0.6792, 0.0629], ["O", 0.373, 0.852, 0.1725], ["Al", 0.0123, 0.1045, 0.4936], ["N", 0.2846, 0.3862, 0.4246], ["Al", 0.3315, 0.2995, 0.2992], ["Al", 0.8813, 0.5609, 0.314], ["O", 0.4295, 0.06, 0.7607], ["O", 0.031, 0.0353, 0.6359], ["Si", 0.2516, 0.3246, 0.9067], ["O", 0.1877, 0.8739, 0.9879], ["N", 0.0723, 0.6118, 0.689], ["O", 0.2085, 0.238, 0.2224], ["O", 0.0999, 0.4237, 0.13], ["N", 0.4154, 0.1683, 0.3494], ["O", 0.2549, 0.0205, 0.274], ["N", 0.3206, 0.4377, 0.9831], ["O", 0.6204, 0.5538, 0.3433], ["O", 0.2959, 0.0347, 0.5687], ["O", 0.7398, 0.8559, 0.5052], ["Si", 0.5149, 0.5792, 0.6459], ["Al", 0.6836, 0.4513, 0.0045], ["N", 0.0773, 0.8264, 0.7839], ["Al", 0.4141, 0.5832, 0.9092], ["Al", 0.8729, 0.7245, 0.4869], ["Al", 0.9585, 0.04, 0.7823], ["O", 0.9426, 0.313, 0.0273], ["O", 0.0604, 0.5422, 0.9542], ["O", 0.7328, 0.3105, 0.9649], ["Al", 0.0236, 0.2894, 0.8801], ["Al", 0.1312, 0.1169, 0.2874], ["O", 0.0076, 0.1556, 0.187], ["O", 0.3954, 0.6607, 0.3769], ["O", 0.6591, 0.0725, 0.7816], ["O", 0.5911, 0.4626, 0.646], ["O", 0.0304, 0.0055, 0.9255], ["O", 0.9992, 0.812, 0.2373], ["O", 0.533, 0.9402, 0.5827], ["O", 0.5396, 0.4915, 0.961], ["O", 0.9699, 0.7716, 0.0049], ["Al", 0.3012, 0.7733, 0.0479], ["Al", 0.651, 0.4184, 0.2951], ["O", 0.2557, 0.2577, 0.6258], ["N", 0.5931, 0.8109, 0.3131], ["Al", 0.6675, 0.0513, 0.2313], ["N", 0.0155, 0.798, 0.5206], ["Al", 0.1995, 0.7087, 0.7499], ["O", 0.9402, 0.1947, 0.7842], ["Al", 0.1561, 0.9407, 0.682], ["Al", 0.1916, 0.0582, 0.9486], ["Al", 0.5505, 0.7727, 0.8707], ["Al", 0.5541, 0.0659, 0.6732], ["N", 0.6463, 0.3138, 0.4189], ["N", 0.3367, 0.0611, 0.0206], ["O", 0.6292, 0.0598, 0.3832], ["O", 0.7934, 0.9586, 0.2529], ["O", 0.8106, 0.3422, 0.5786], ["Al", 0.9768, 0.75, 0.6802], ["N", 0.2584, 0.8112, 0.6321], ["Al", 0.0579, 0.5056, 0.8054], ["O", 0.8201, 0.4175, 0.3112], ["Al", 0.9623, 0.4752, 0.0598], ["Al", 0.6949, 0.7776, 0.6289], ["Si", 0.1943, 0.3102, 0.512]]}, "structure_after_r2scan": {"lattice_angstrom": [[11.46, -0.235, -0.036], [-0.235, 11.583, 0.06], [-0.036, 0.06, 11.134]], "sites_fractional": [["Al", 0.3005, 0.7388, 0.2657], ["O", 0.6592, 0.8192, 0.774], ["O", 0.5061, 0.6353, 0.7795], ["O", 0.8328, 0.7201, 0.6338], ["Al", 0.5319, 0.8378, 0.1207], ["N", 0.0173, 0.0129, 0.3635], ["O", 0.9397, 0.5736, 0.4617], ["Al", 0.4218, 0.1319, 0.91], ["Si", 0.6805, 0.1929, 0.8842], ["Al", 0.7462, 0.8065, 0.2519], ["Al", 0.472, 0.4178, 0.0819], ["O", 0.7756, 0.1062, 0.9606], ["O", 0.2801, 0.665, 0.8746], ["Al", 0.3019, 0.1499, 0.7006], ["N", 0.1505, 0.2359, 0.9676], ["Al", 0.3811, 0.904, 0.5771], ["O", 0.1233, 0.1945, 0.4432], ["N", 0.2211, 0.6599, 0.1394], ["O", 0.1983, 0.0595, 0.7818], ["O", 0.8565, 0.9368, 0.8073], ["N", 0.9508, 0.5958, 0.1687], ["Al", 0.3187, 0.5326, 0.4531], ["O", 0.1849, 0.5999, 0.4814], ["Al", 0.8906, 0.0786, 0.2806], ["O", 0.5646, 0.1899, 0.591], ["Al", 0.3648, 0.0054, 0.1578], ["O", 0.7101, 0.2752, 0.7606], ["O", 0.5526, 0.1978, 0.9444], ["Al", 0.8565, 0.3093, 0.7219], ["O", 0.4049, 0.3964, 0.2131], ["Al", 0.095, 0.2703, 0.1217], ["Al", 0.8075, 0.3055, 0.4219], ["O", 0.0699, 0.3838, 0.5584], ["Al", 0.5471, 0.6739, 0.3766], ["Al", 0.1775, 0.7466, 0.508], ["O", 0.4182, 0.9201, 0.4223], ["Al", 0.2019, 0.516, 0.0716], ["Al", 0.826, 0.2152, 0.0636], ["O", 0.3934, 0.5494, 0.5892], ["O", 0.7684, 0.1677, 0.2017], ["Al", 0.5838, 0.9167, 0.4271], ["Al", 0.0604, 0.5317, 0.5481], ["Al", 0.0621, 0.8683, 0.3575], ["O", 0.5274, 0.0015, 0.1586], ["O", 0.1563, 0.3899, 0.8121], ["Al", 0.0661, 0.7101, 0.1376], ["O", 0.2081, 0.8075, 0.367], ["Al", 0.6486, 0.3304, 0.5974], ["O", 0.3435, 0.2506, 0.8371], ["Al", 0.5504, 0.1892, 0.4278], ["O", 0.8801, 0.173, 0.4206], ["O", 0.7424, 0.7463, 0.1088], ["N", 0.462, 0.7174, 0.0033], ["O", 0.8197, 0.7054, 0.3425], ["Si", 0.0596, 0.86, 0.9273], ["O", 0.8172, 0.5305, 0.995], ["Al", 0.7205, 0.9504, 0.8718], ["O", 0.6157, 0.8864, 0.9765], ["Al", 0.335, 0.0483, 0.4062], ["O", 0.5809, 0.6824, 0.5574], ["O", 0.6227, 0.4075, 0.1449], ["O", 0.941, 0.4091, 0.8041], ["Al", 0.8532, 0.6693, 0.0585], ["O", 0.3661, 0.8447, 0.1607], ["Al", 0.0022, 0.1027, 0.4929], ["N", 0.2667, 0.3909, 0.416], ["Al", 0.3277, 0.2999, 0.3028], ["Al", 0.8824, 0.5646, 0.3121], ["O", 0.4239, 0.0741, 0.7596], ["O", 0.0249, 0.0329, 0.6344], ["Si", 0.255, 0.335, 0.9033], ["O", 0.1845, 0.8475, 0.9928], ["N", 0.0715, 0.6183, 0.695], ["O", 0.2079, 0.2323, 0.2205], ["O", 0.1025, 0.4204, 0.1465], ["N", 0.4075, 0.1801, 0.3669], ["O", 0.2506, 0.0198, 0.2743], ["N", 0.3239, 0.4473, 0.9828], ["O", 0.619, 0.5558, 0.3438], ["O", 0.2832, 0.0296, 0.5672], ["O", 0.7157, 0.8676, 0.4957], ["Si", 0.5206, 0.5749, 0.6434], ["Al", 0.6877, 0.4441, 0.0043], ["N", 0.0794, 0.8361, 0.7784], ["Al", 0.4207, 0.5809, 0.9102], ["Al", 0.8843, 0.7193, 0.4818], ["Al", 0.9631, 0.0417, 0.7859], ["O", 0.9493, 0.3149, 0.0303], ["O", 0.0738, 0.5386, 0.9643], ["O", 0.7369, 0.306, 0.974], ["Al", 0.0272, 0.2952, 0.8783], ["Al", 0.1277, 0.1151, 0.2894], ["O", 0.0012, 0.1544, 0.1838], ["O", 0.3895, 0.6492, 0.36], ["O", 0.6559, 0.0678, 0.7937], ["O", 0.5974, 0.4623, 0.648], ["O", 0.0406, 0.0033, 0.934], ["O", 0.0214, 0.8211, 0.2201], ["O", 0.5302, 0.9357, 0.6061], ["O", 0.5464, 0.487, 0.9566], ["O", 0.9747, 0.7602, 0.9935], ["Al", 0.3024, 0.7543, 0.0205], ["Al", 0.6523, 0.4228, 0.2997], ["O", 0.2507, 0.2621, 0.6229], ["N", 0.5879, 0.808, 0.2905], ["Al", 0.6599, 0.0518, 0.2265], ["N", 0.0255, 0.7969, 0.514], ["Al", 0.1972, 0.7203, 0.757], ["O", 0.9452, 0.1947, 0.7854], ["Al", 0.1595, 0.9497, 0.6712], ["Al", 0.1861, 0.0796, 0.9432], ["Al", 0.5628, 0.7662, 0.8839], ["Al", 0.5536, 0.0664, 0.6806], ["N", 0.6467, 0.315, 0.4197], ["N", 0.3254, 0.0611, 0.0143], ["O", 0.6199, 0.0617, 0.3795], ["O", 0.7843, 0.9593, 0.2433], ["O", 0.8131, 0.341, 0.5772], ["Al", 0.9807, 0.7541, 0.677], ["N", 0.2609, 0.8134, 0.635], ["Al", 0.0616, 0.509, 0.8106], ["O", 0.82, 0.4214, 0.3093], ["Al", 0.9679, 0.4724, 0.0682], ["Al", 0.6914, 0.7865, 0.6243], ["Si", 0.1824, 0.3138, 0.5103]]}, "run_times": ["r²SCAN and HSE06 on the channel's crystal in our DFT code (4 atoms): 11 s on 16 vCPUs (Intel Xeon).", "melt, quench and vibrations of the glass with PET-MAD, 6 runs (125 atoms): 1,931 to 3,127 s each on 4 vCPUs (AMD EPYC).", "r²SCAN relaxation of the glass in our DFT code, 6 runs (125 atoms): 85 to 412 s each on 16 vCPUs (AMD EPYC, Intel Xeon).", "levels of the glass in our DFT code, once with HSE06 and twice with dielectric-dependent PBE0, 6 runs (125 atoms): 119 to 422 s each on 16 vCPUs (AMD EPYC, Intel Xeon).", "melt and quench of the insulator on the channel with PET-MAD, 10 runs (316 atoms): 1,594 to 2,667 s each on 16 vCPUs (AMD EPYC).", "r²SCAN relaxation of the stack in our DFT code, 10 runs (406 atoms): 342 to 750 s each on 16 vCPUs (AMD EPYC, Intel Xeon)."]}